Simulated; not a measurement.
{"formula": "Li4Pt2PbGe", "space_group": "P-4m2", "property": "relaxed structure and formation energy", "method": {"name": "r²SCAN", "program": "our DFT code", "known_error": "On alloys and other crystals with few anions or none in our tests, it missed measured formation enthalpies by 0.05 eV per atom and volumes by 1.5% on average. Its competing phases and elements may have used any of our builds. Put on one zero, their energies agreed within 0.13 meV per atom in nine of ten, but about one magnetic run in fifty ended in another state."}, "notes": ["A learned potential took the relaxation's first steps, and DFT finished it. No distortion of lower symmetry was looked for, except any that an order of spins or orbitals brings, so the crystal may be unstable against one.", "The values with spin–orbit coupling rest on a further run, with no atom moved. All the others leave it out. In our tests on six compounds, our DFT code and VASP differed by 0.01 eV per atom on average in the coupling's effect on the formation energy.", "The hull is built from a list of measured and predicted phases of these elements, in the same method. Most of those were relaxed by a learned potential and then loosely by DFT, which in a few left the potential's cell as it was.", "In our tests the cohesive energies of 22 transition metals missed by 0.4 eV per atom on average, and a compound carries its elements' errors in proportion.", "Without spin–orbit coupling, which lowers free atoms of Tl, Pb, Bi and Po, the cohesive energy is too high.", "The states at the Fermi level are averaged over about 0.1 eV.", "A label such as Li1 counts that element's sites, in the structure's order.", "The formation energy is relative to bcc Li, fcc Pt, fcc Pb and diamond Ge.", "Our list of phases has no other structure of this formula, so none was compared."], "structure": {"cell": {"a": 4.302, "c": 6.548}, "sites": [["Li", "1a", 0, 0, 0], ["Li", "1c", 0.5, 0.5, 0.5], ["Li", "2g", 0, 0.5, 0.2804], ["Pt", "2g", 0, 0.5, 0.7155], ["Pb", "1b", 0.5, 0.5, 0], ["Ge", "1d", 0, 0, 0.5]], "relaxed_in": "r²SCAN", "before_relaxation": {"source": "a calculated one from the Open Quantum Materials Database", "space_group": "P-4m2", "cell": {"a": 4.357, "c": 6.493}, "sites": [["Li", "1a", 0, 0, 0], ["Li", "1c", 0.5, 0.5, 0.5], ["Li", "2g", 0, 0.5, 0.2808], ["Pt", "2g", 0, 0.5, 0.7155], ["Pb", "1b", 0.5, 0.5, 0], ["Ge", "1d", 0, 0, 0.5]]}}, "values": {"formation_energy_eV_per_atom": -0.593, "energy_above_hull_meV_per_atom": 5, "cohesive_energy_eV_per_atom": 3.64, "band_gap_eV": 0.0, "states_at_fermi_level_per_eV_per_atom": 0.34, "unenhanced_sommerfeld_coefficient_mJ_per_K2_per_mol_of_atoms": 0.8, "density_g_per_cm3": 9.56, "volume_Å3_per_atom": 15.15, "magnetic_order": "none", "formation_energy_with_spin_orbit_eV_per_atom": -0.575, "band_gap_with_spin_orbit_eV": 0.0, "states_at_fermi_level_with_spin_orbit_per_eV_per_atom": 0.34, "dimensions_of_bonding": 3, "is_polar": false, "nearest_neighbours_Å": {"Li–Pt": 2.57, "Pt–Ge": 2.57, "Li–Li": 2.59, "Li–Pb": 2.83}, "neighbours": {"Li1": "4 Li at 2.83 Å, 4 Pt at 2.85 Å and 4 Pb at 3.04 Å", "Li2": "4 Pt at 2.57 Å and 4 Li at 2.59 Å", "Li3": "4 Li (2 at 2.59 and 2 at 2.83 Å), 2 Ge at 2.59 Å, 2 Pb at 2.83 Å and 5 Pt (1 at 2.85 and 4 at 3.04 Å)", "Pt": "9 Li (2 at 2.57, 3 at 2.85 and 4 at 3.04 Å), 2 Ge at 2.57 Å and 2 Pb at 2.85 Å", "Pb": "8 Li (4 at 2.83 and 4 at 3.04 Å) and 4 Pt at 2.85 Å [2 more Li at 3.27 Å]", "Ge": "4 Pt at 2.57 Å and 4 Li at 2.59 Å [4 more Li at 3.04 Å]"}, "lowest_mixture_of_other_formulas": [{"formula": "Li3Pt2Ge", "space_group": "I4_1/amd", "share_of_atoms": 0.75, "formation_energy_eV_per_atom": -0.691, "structure_is_from": "Alexandria"}, {"formula": "LiPb", "space_group": "Pm-3m", "share_of_atoms": 0.25, "formation_energy_eV_per_atom": -0.319, "structure_is_from": "the Materials Project"}], "energy_above_that_mixture_meV_per_atom": 5}, "notes_on_the_results": {"notes": ["The relaxed crystal is itself among the listed phases, one from OQMD.", "No lower state came from starting with parallel or opposed spins."]}, "run_times": {"relaxation_and_ground_state": ["The learned potential PET-MAD, first guess at the structure, which DFT may not use (8 atoms): 13 s on 4 vCPUs (AMD EPYC).", "Our DFT code, r²SCAN single point, 8 runs: from 10 s (8 atoms, 256 k-points, light settings) to 37 s (8 atoms, 256 k-points, spin-polarised, light settings) on 4 vCPUs (Intel Xeon), summing to 3.2 min.", "Our DFT code, r²SCAN single point, 2 runs (16 atoms, 128 k-points, spin-polarised, light settings): 10 s each on 16 vCPUs (Intel Xeon).", "Our DFT code, r²SCAN relaxation (8 atoms, 288 k-points, 5 steps): 23 s on 4 vCPUs (Intel Xeon).", "Our DFT code, r²SCAN single point with band energies (8 atoms, 384 k-points, bands at 186 k-points): 32 s on 4 vCPUs (Intel Xeon).", "Our DFT code, r²SCAN single point with density of states (8 atoms, 245 k-points, 1,960-point k-mesh for the density of states): 27 s on 4 vCPUs (Intel Xeon).", "Our DFT code, r²SCAN+SOC single point with density of states (8 atoms, 245 k-points, 1,960-point k-mesh for the density of states): 23 s on 16 vCPUs (Intel Xeon).", "Together these used 31 vCPU-minutes."]}}